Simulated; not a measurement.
{"formula": "C6H4CuN6O2", "space_group": "P2_1/m", "property": "altermagnetism and spin splitting", "method": {"name": "r²SCAN+rVV10", "program": "dft", "known_error": "Its classing of a given order agreed with a second analysis for all 137 antiferromagnets in our tests, so it is as sure as the calculated order and structure."}, "notes": ["In the calculated order, spins are parallel out to 5.59 Å, and opposed in all of the Cu–Cu pairs at 6.75 Å and in half at 6.80 Å. The real crystal's pattern can be another.", "The remaining notes are on the crystal's structure and ground state.", "Without a U, the gap in r²SCAN+rVV10 of a compound with moments on an open d shell can be several times too narrow.", "r²SCAN+rVV10 can choose the wrong magnetic order, or give one to a crystal that really has none."], "values": {"is_altermagnet": false, "largest_spin_moment_within_a_sphere_μB": 0.66}, "structure": {"cell": {"a": 5.594, "b": 6.753, "c": 11.638, "beta": 97.75}, "sites": [["Cu", "2e", 0.1129, 0.25, 0.2595], ["C", "2e", 0.5936, 0.25, 0.2067], ["C", "2e", 0.6599, 0.25, 0.3345], ["C", "4f", 0.0477, 0.6475, 0.166], ["C", "4f", 0.1791, 0.6474, 0.3618], ["O", "2e", 0.4934, 0.25, 0.3952], ["O", "2e", 0.8848, 0.25, 0.3736], ["N", "2e", 0.365, 0.25, 0.1567], ["N", "2e", 0.3704, 0.25, 0.0427], ["N", "2e", 0.5969, 0.25, 0.0244], ["N", "2e", 0.7415, 0.25, 0.1263], ["N", "4f", 0.1132, 0.547, 0.2635], ["H", "4f", -0.0079, 0.5647, 0.0876], ["H", "4f", 0.2329, 0.5641, 0.4403]], "relaxed_in": "r²SCAN+rVV10", "starting_structure": "a measured one from the Crystallography Open Database"}, "ground_state": {"method": "r²SCAN+rVV10", "program": "dft", "energy_above_hull_meV_per_atom": 302, "magnetic_order": "antiferromagnetic"}, "notes_on_the_results": {"notes": ["It isn't an altermagnet, since a translation takes one spin's atoms to the other's, which makes the two spins' bands the same at every k-point. None of the orders that were searched is one."]}}